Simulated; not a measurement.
{"subject": "Diffusion of B as an interstitial along the coincidence interface of NiAl(110) with Si-terminated 3C-SiC(111)", "series": ["Interstitials diffusing along the coincidence interface of NiAl(110) with Si-terminated 3C-SiC(111), in which the moving element changes", "Diffusion of B as an interstitial along interfaces of NiAl (CsCl type), in which the liner or cap changes"], "method": "Plane-wave PAW r²SCAN, at a cutoff of 480 eV, with no spin–orbit coupling, zero-point energy, tunnelling or entropy. The periodic cell has 232 sites and one defect, 8.1 Å from its images. Its size is fixed, as are the atoms at its second interface, 12.2 Å away through the NiAl and 10.3 Å on the other side. The perfect crystal's cell has 128 sites, and meshes that are about as dense. A learned potential proposed the defect's forms and the hops between them, some of several atoms at once, from 4.5 Å into the NiAl, where heights are negative, to 1.0 Å beyond the interface. The guest wasn't tried on the sites of the SiC or inside that, where it may lie lower. An optimiser of ours then relaxed on r²SCAN's forces the forms that might be lowest, and the forms and saddles of the lowest routes, aiming at 0.03 eV/Å, on 3 k-points and with a Gaussian smearing of 0.25 eV. Those runs had no spin. Hops in which atoms pass from site to site in a ring round the cell, or that take an antisite about half its width from the rest of the defect, were left out. Each relaxed hop was traced from end to end, in steps that move no atom by more than about 1 Å, so a short one may have no points but its ends and its top. No frequencies were calculated. Each energy is a single point on 22 k-points, with a search for lower electronic states, extrapolated from a smearing of 0.15 eV. There the program solves a few k-points and interpolates to the rest, and the search's trials take a coarser mesh. The other methods are such single points on r²SCAN's deciding structures, on 22 k-points, scaled to their own volume of NiAl: PBEsol (390 eV, lengths × 0.9993) and RPBE (390 eV, lengths × 1.0186). Lengths, charges and moments are r²SCAN's. A route is a chain of hops that carries B on without end, at least partly along the named direction, and its migration barrier is its highest point over that defect's lowest form. Each migration barrier counts from the lowest state in its own cell, so where the interface binds the mover it can have a higher one than the crystal and still carry more.", "known_errors": "In random cases without a gap, a second search, twice as hard and on another potential, changed the easiest direction's value by 0.03 eV on average (2% of the mean value), and by over 0.1 eV in 4 of 32, and the other direction's by 0.02 eV on average (1% of the mean value), and by over 0.1 eV in 3 of 32. In tests, mostly of metals' grain boundaries, a new search in a cell of about twice the area changed the easiest direction's value by 0.15 eV on average (8% of the mean value), and by over 0.1 eV in 7 of 12, and the other direction's by 0.13 eV on average (6% of the mean value), and by over 0.1 eV in 3 of 11. One ordered boundary or interface at 0 K isn't a real one, which is more disordered and has many routes.", "lab_check": "This sort missed its lab check, of activation energies along wires' interfaces. Differences between liners or caps were off by 0.39 eV, or 128% of their measured size. Real liners and caps are often amorphous, and ours are crystals.", "clean_interface": {"method": "r²SCAN", "surface_cells_of_wire_and_partner": [10, 14], "angle_between_their_shortest_lattice_vectors_deg": 10.9, "wire_strain_percent": 0, "partner_principal_strains_percent": [1.4, -0.6], "wire_thickness_A": 12.2, "partner_thickness_A": 10.4, "wire_atoms_in_a_full_layer": 20, "wire_atoms_added_at_the_interface": 0, "wires_outer_layers": [{"atoms": 20, "spacing_from_the_partners_first_layer_A": 2.3}], "pairs_across_the_interface": {"Al-C": {"shortest_A": 3.08}, "Al-Si": {"shortest_A": 2.46, "within_2.78_A": {"pairs_per_nm2": 5.2, "mean_A": 2.58}}, "Ni-C": {"shortest_A": 2.21, "within_2.4_A": {"pairs_per_nm2": 0.9, "mean_A": 2.21}}, "Ni-Si": {"shortest_A": 2.33, "within_2.82_A": {"pairs_per_nm2": 11.2, "mean_A": 2.45}}}, "work_of_separation_J_m2": 3.04, "work_of_adhesion_against_a_perfect_face_J_m2": 3.04, "work_of_parting_one_layer_within_the_wire_J_m2": 3.46, "found_by": "learned potentials' searches over translations and the number of the wire's formula units, with the lowest forms relaxed in r²SCAN. The orientation and termination were chosen, and the interface was kept sharp."}, "in_the_perfect_crystal": [{"defect": "B as an interstitial", "searched": {"PET-MAD": {"starts": 27, "forms": 3, "paths": 52}, "r²SCAN": {"forms": 3, "paths": 4, "further_tops_looked_at": 18}}, "forms": [{"form": "A", "B": {"neighbours_A": {"Ni": [1.79, 1.79], "Al": [2.13, 2.13, 2.13, 2.14]}, "next_atom_beyond_those_A": 3.2, "Voronoi_volume_A3": 8.1, "Bader_charge_e": -1.79}, "over_the_lowest_form_eV": {"r²SCAN": 0.0}}, {"form": "B", "B": {"neighbours_A": {"Ni": [1.86, 1.86], "Al": [2.04, 2.04]}, "next_atom_beyond_those_A": 2.37, "Voronoi_volume_A3": 8.1}, "over_the_lowest_form_eV": {"r²SCAN": 0.11}}], "main_hops": [{"hop": 1, "between_forms": ["B", "A"], "atoms_that_move_A": [["B", 0.58]], "B_at_the_top": {"neighbours_A": {"Ni": [1.86, 1.86], "Al": [2.04, 2.04]}, "next_atom_beyond_those_A": 2.37, "Voronoi_volume_A3": 8.1}, "top": "Its higher end, as no barrier was found between the two.", "top_over_its_two_ends_eV": {"r²SCAN": [0.0, 0.11]}, "top_over_the_lowest_form_eV": {"r²SCAN": 0.11}}, {"hop": 2, "between_forms": ["A", "B"], "atoms_that_move_A": [["B", 2.92]], "B_at_the_top": {"neighbours_A": {"Ni": [1.92, 1.93, 2.0, 2.0], "Al": [1.95, 1.95]}, "next_atom_beyond_those_A": 2.98, "Voronoi_volume_A3": 7.5}, "top_over_its_two_ends_eV": {"r²SCAN": [0.26, 0.15]}, "top_over_the_lowest_form_eV": {"r²SCAN": 0.26}}], "lowest_route_in_any_direction": {"hops_in_a_repeat": 2, "repeat_A": 2.86, "highest_hop": 2, "migration_barrier_eV": {"r²SCAN": 0.26, "PBEsol": 0.15, "RPBE": 0.17}}}], "at_the_interface": [{"defect": "B as an interstitial", "searched": {"PET-MAD": {"starts": 224, "forms": 74, "paths": 1076}, "r²SCAN": {"forms": 32, "paths": 27, "further_tops_looked_at": 32}}, "forms": [{"form": "A", "B": {"height_A": 0.18, "neighbours_A": {"C": [1.67], "Ni": [2.0, 2.01], "Si": [2.05, 2.16, 2.18], "Al": [2.22]}, "next_atom_beyond_those_A": 2.8, "Voronoi_volume_A3": 8.7, "Bader_charge_e": -0.38}, "over_the_lowest_form_eV": {"r²SCAN": 0.0}}, {"form": "B", "B": {"height_A": 0.27, "neighbours_A": {"C": [1.62], "Ni": [1.97], "Si": [2.04, 2.11, 2.18], "Al": [2.18, 2.31]}, "next_atom_beyond_those_A": 3.29, "Voronoi_volume_A3": 9.1, "Bader_charge_e": -0.66}, "over_the_lowest_form_eV": {"r²SCAN": 0.63}}, {"form": "C", "B": {"height_A": -0.64, "neighbours_A": {"Ni": [1.88, 1.9], "Si": [2.09], "Al": [2.16, 2.19, 2.44]}, "next_atom_beyond_those_A": 2.88, "Voronoi_volume_A3": 9.5, "Bader_charge_e": -1.61}, "over_the_lowest_form_eV": {"r²SCAN": 0.84}}, {"form": "D", "B": {"height_A": 0.17, "neighbours_A": {"C": [1.66], "Si": [2.08, 2.08, 2.31], "Al": [2.1, 2.41], "Ni": [2.1, 2.12]}, "next_atom_beyond_those_A": 3.33, "Voronoi_volume_A3": 8.5, "Bader_charge_e": -0.65}, "over_the_lowest_form_eV": {"r²SCAN": 1.32}}, {"form": "E", "B": {"height_A": -0.56, "neighbours_A": {"Ni": [1.89, 1.94], "Si": [2.12], "Al": [2.14, 2.25, 2.47]}, "next_atom_beyond_those_A": 2.74, "Voronoi_volume_A3": 9.5, "Bader_charge_e": -1.64}, "atoms_between_sites": ["B", "Ni"], "host_atoms_well_off_their_sites": 1, "over_the_lowest_form_eV": {"r²SCAN": 1.34}}, {"form": "F", "B": {"height_A": -1.86, "neighbours_A": {"Ni": [1.88, 1.98, 2.05], "Al": [2.11, 2.23, 2.34, 2.36]}, "next_atom_beyond_those_A": 2.77, "Voronoi_volume_A3": 8.9, "Bader_charge_e": -1.34}, "over_the_lowest_form_eV": {"r²SCAN": 1.45}}, {"form": "G", "B": {"height_A": -1.65, "neighbours_A": {"Ni": [1.9, 2.02, 2.05], "Al": [2.16, 2.19, 2.3, 2.44]}, "next_atom_beyond_those_A": 2.81, "Voronoi_volume_A3": 9.2, "Bader_charge_e": -1.33}, "atoms_between_sites": ["B", "Ni", "Ni"], "host_atoms_well_off_their_sites": 1, "over_the_lowest_form_eV": {"r²SCAN": 1.56}}, {"form": "H", "B": {"height_A": -1.51, "neighbours_A": {"Ni": [1.93, 1.98, 2.08, 2.15], "Al": [2.11, 2.36, 2.38]}, "next_atom_beyond_those_A": 2.76, "Voronoi_volume_A3": 9.3}, "atoms_between_sites": ["Al", "B"], "host_atoms_well_off_their_sites": 1, "over_the_lowest_form_eV": {"r²SCAN": 1.7}}, {"form": "I", "B": {"height_A": -0.76, "neighbours_A": {"Ni": [1.98, 2.05, 2.18], "Al": [1.99, 2.02], "Si": [2.06]}, "next_atom_beyond_those_A": 2.82, "Voronoi_volume_A3": 9.1, "Bader_charge_e": -1.87}, "over_the_lowest_form_eV": {"r²SCAN": 1.74}}, {"form": "J", "B": {"height_A": -2.03, "neighbours_A": {"Ni": [1.87, 2.19, 2.35, 2.45], "Al": [2.1, 2.19, 2.45]}, "next_atom_beyond_those_A": 2.53, "Voronoi_volume_A3": 9.2}, "atoms_between_sites": ["B", "Ni"], "host_atoms_well_off_their_sites": 1, "over_the_lowest_form_eV": {"r²SCAN": 1.77}}, {"form": "K", "B": {"height_A": -1.8, "neighbours_A": {"Ni": [1.98, 2.0, 2.04, 2.12], "Al": [2.2, 2.28, 2.5]}, "next_atom_beyond_those_A": 3.16, "Voronoi_volume_A3": 9.6, "Bader_charge_e": -0.89}, "atoms_between_sites": ["Al", "B", "Ni", "Ni"], "host_atoms_well_off_their_sites": 3, "over_the_lowest_form_eV": {"r²SCAN": 2.2}}], "main_hops": [{"hop": 1, "between_forms": ["C", "B"], "atoms_that_move_A": [["B", 1.96]], "B_at_the_top": {"height_A": 0.02, "neighbours_A": {"Ni": [1.91, 2.14], "C": [2.01], "Si": [2.03, 2.06], "Al": [2.05]}, "next_atom_beyond_those_A": 2.77, "Voronoi_volume_A3": 9.1, "Bader_charge_e": -1.22}, "top_over_its_two_ends_eV": {"r²SCAN": [0.99, 1.2]}, "top_over_the_lowest_form_eV": {"r²SCAN": 1.83}}, {"hop": 2, "between_forms": ["A", "H"], "atoms_that_move_A": [["B", 2.51], ["Al", 1.24]], "B_at_the_top": {"height_A": -1.46, "neighbours_A": {"Ni": [1.85, 2.03, 2.06], "Al": [2.14, 2.21, 2.36]}, "next_atom_beyond_those_A": 2.89, "Voronoi_volume_A3": 9.9, "Bader_charge_e": -0.95}, "top_over_its_two_ends_eV": {"r²SCAN": [2.03, 0.34]}, "top_over_the_lowest_form_eV": {"r²SCAN": 2.03}}, {"hop": 3, "between_forms": ["D", "C"], "atoms_that_move_A": [["B", 2.75]], "B_at_the_top": {"height_A": -1.03, "neighbours_A": {"Ni": [1.86, 2.26], "Al": [1.99, 2.3], "Si": [2.17]}, "next_atom_beyond_those_A": 2.47, "Voronoi_volume_A3": 10.3}, "top_over_its_two_ends_eV": {"r²SCAN": [0.79, 1.27]}, "top_over_the_lowest_form_eV": {"r²SCAN": 2.11}}, {"hop": 4, "between_forms": ["H", "D"], "atoms_that_move_A": [["B", 2.14], ["Al", 1.18]], "B_at_the_top": {"height_A": -1.0, "neighbours_A": {"Ni": [1.83, 1.96, 2.13], "Al": [2.05, 2.09]}, "next_atom_beyond_those_A": 2.49, "Voronoi_volume_A3": 9.5}, "top_over_its_two_ends_eV": {"r²SCAN": [0.45, 0.82]}, "top_over_the_lowest_form_eV": {"r²SCAN": 2.14}}, {"hop": 5, "between_forms": ["G", "I"], "atoms_that_move_A": [["B", 1.56], ["Ni", 1.18], ["Ni", 0.91]], "B_at_the_top": {"height_A": -1.19, "neighbours_A": {"Ni": [1.97, 2.05], "Al": [2.05, 2.06]}, "next_atom_beyond_those_A": 2.42, "Voronoi_volume_A3": 10.0, "Bader_charge_e": -1.72}, "top_over_its_two_ends_eV": {"r²SCAN": [0.7, 0.52]}, "top_over_the_lowest_form_eV": {"r²SCAN": 2.26}}, {"hop": 6, "between_forms": ["F", "J"], "atoms_that_move_A": [["B", 2.77], ["Ni", 1.5], ["Al", 0.81]], "B_at_the_top": {"height_A": -1.56, "neighbours_A": {"Ni": [1.88, 2.27, 2.54], "Al": [2.1, 2.13, 2.35, 2.45, 2.57]}, "next_atom_beyond_those_A": 2.9, "Voronoi_volume_A3": 9.9}, "top_over_its_two_ends_eV": {"r²SCAN": [0.81, 0.5]}, "top_over_the_lowest_form_eV": {"r²SCAN": 2.26}}, {"hop": 7, "between_forms": ["E", "F"], "atoms_that_move_A": [["B", 2.34], ["Ni", 1.0]], "B_at_the_top": {"height_A": -1.36, "neighbours_A": {"Ni": [1.9, 2.04, 2.37], "Al": [2.07, 2.18, 2.42]}, "next_atom_beyond_those_A": 2.58, "Voronoi_volume_A3": 9.6, "Bader_charge_e": -1.52}, "top_over_its_two_ends_eV": {"r²SCAN": [0.95, 0.84]}, "top_over_the_lowest_form_eV": {"r²SCAN": 2.29}}, {"hop": 8, "between_forms": ["K", "J"], "atoms_that_move_A": [["B", 1.55], ["Ni", 1.52], ["Al", 1.37]], "B_at_the_top": {"height_A": -1.93, "neighbours_A": {"Ni": [1.87, 1.94, 2.04], "Al": [2.09, 2.29, 2.37]}, "next_atom_beyond_those_A": 2.48, "Voronoi_volume_A3": 9.1}, "top_over_its_two_ends_eV": {"r²SCAN": [0.18, 0.61]}, "top_over_the_lowest_form_eV": {"r²SCAN": 2.38}}], "lowest_route_along_[001]": {"hops_in_a_repeat": 13, "repeat_A": {"[001]": 14.32, "[1-10]": 8.1}, "highest_hop": 8, "migration_barrier_eV": {"r²SCAN": 2.38, "PBEsol": 2.24, "RPBE": 1.99}}, "lowest_route_along_[1-10]": {"hops_in_a_repeat": 5, "repeat_A": {"[001]": 0.0, "[1-10]": 8.1}, "highest_hop": 4, "migration_barrier_eV": {"r²SCAN": 2.14, "PBEsol": 2.16, "RPBE": 1.81}}}], "result": {"in the perfect crystal": {"migration_barrier_eV": {"r²SCAN": 0.26, "PBEsol": 0.15, "RPBE": 0.17}}, "along [001]": {"migration_barrier_eV": {"r²SCAN": 2.38, "PBEsol": 2.24, "RPBE": 1.99}}, "along [1-10]": {"migration_barrier_eV": {"r²SCAN": 2.14, "PBEsol": 2.16, "RPBE": 1.81}}, "segregation_energy_eV_negative_if_bound": {"r²SCAN": -2.93, "PBEsol": -2.88, "RPBE": -2.5}, "easiest_top_over_the_lowest_state_in_the_perfect_crystal_eV": {"r²SCAN": -0.79, "PBEsol": -0.73, "RPBE": -0.69}, "easiest_direction_less_the_perfect_crystal_eV": {"r²SCAN": 1.89, "PBEsol": 2.0, "RPBE": 1.64}, "agreement": "The methods agree on the sign. In r²SCAN, PBEsol and RPBE the migration barrier is higher along the interface. They span 0.36 eV, or 18% of the largest.", "with_the_segregation_energy_counted": {"about": "That difference plus the segregation energy is the change in the activation energy of the flux that this defect carries, while it's dilute and in equilibrium with the perfect crystal. A strongly bound one soon fills its sites, and then gains less. Another defect may carry more.", "easiest_direction_less_the_perfect_crystal_eV": {"r²SCAN": -1.04, "PBEsol": -0.88, "RPBE": -0.86}, "agreement": "The methods agree on the sign. In r²SCAN, PBEsol and RPBE that flux has a lower activation energy along the interface. They span 0.18 eV, or 17% of the largest."}, "log10_rates": {"about": "The common logarithm of (kT/h) exp(−E/kT), per second, with that migration barrier as E. The prefactor is assumed, and entropies and correlation are left out, so it may be off by a few powers of ten. It's for a defect that is already there.", "at_100_C": {"easiest direction": {"r²SCAN": -16.0, "PBEsol": -16.3, "RPBE": -11.6, "spread": 4.7}, "perfect crystal": {"r²SCAN": 9.4, "PBEsol": 10.9, "RPBE": 10.6, "spread": 1.5}}, "at_400_C": {"easiest direction": {"r²SCAN": -2.9, "PBEsol": -3.0, "RPBE": -0.4, "spread": 2.6}, "perfect crystal": {"r²SCAN": 11.2, "PBEsol": 12.0, "RPBE": 11.9, "spread": 0.8}}}}, "structures": {"of": "B as an interstitial, at the interface, relaxed in r²SCAN", "cell_A": [[0.0, 8.0993, 0.0], [-14.3177, 0.0, 0.0], [-0.8607, 0.5559, 22.5271]], "interface_at_z_A": 11.26, "symbols": "Ni Al Ni Al Ni Al Ni Al Ni Al Ni Al Ni Al Ni Al Ni Al Ni Al Si Si Si Si Si Si Si Si Si Si Si Si Si Si C C C C C C C C C C C C C C Ni Al Ni Al Ni Al Ni Al Ni Al Ni Al Ni Al Ni Al Ni Al Ni Al Ni Al Ni Al Ni Al Ni Al Ni Al Ni Al Ni Al Ni Al Ni Al Ni Al Ni Al Ni Al Ni Al Ni Al Ni Al Ni Al Ni Al Ni Al Ni Al Ni Al Ni Al Ni Al Ni Al Ni Al Ni Al Ni Al Ni Al Ni Al Ni Al Ni Al Ni Al Ni Al Ni Al Ni Al Ni Al Ni Al Ni Al Ni Al Ni Al Ni Al Si Si Si Si Si Si Si Si Si Si Si Si Si Si C C C C C C C C C C C C C C Si Si Si Si Si Si Si Si Si Si Si Si Si Si C C C C C C C C C C C C C C Si Si Si Si Si Si Si Si Si Si Si Si Si Si C C C C C C C C C C C C C C B", "lowest_form_A": [[3.3, -7.8, 0.06], [3.6, -5.19, 22.38], [3.07, -3.89, 0.06], [4.56, -1.76, 0.01], [5.9, -7.74, 0.18], [6.37, -5.08, 22.5], [5.03, -3.13, 22.41], [7.32, -1.6, 0.0], [8.5, -7.68, 0.1], [9.15, -5.04, 22.47], [8.68, -3.48, 0.05], [9.3, -0.97, 22.52], [10.6, -7.08, 22.41], [12.08, -5.1, 22.45], [11.54, -3.57, 0.05], [12.23, -1.12, 22.46], [-0.55, -7.27, 22.4], [0.71, -5.25, 22.44], [0.19, -3.8, 0.05], [0.87, -1.23, 22.45], [12.34, -2.33, 19.96], [1.07, -2.9, 19.98], [4.13, -3.46, 20.0], [7.25, -4.01, 20.0], [10.3, -4.6, 19.94], [13.34, -5.19, 19.94], [2.07, -5.78, 19.99], [5.16, -6.37, 20.08], [8.26, -6.94, 20.05], [11.32, -7.52, 19.98], [0.05, 0.02, 19.97], [3.09, -0.55, 20.0], [6.19, -1.16, 19.96], [9.28, -1.75, 19.97], [-0.62, -3.47, 20.56], [2.45, -4.05, 20.63], [5.53, -4.59, 20.65], [8.61, -5.18, 20.53], [11.64, -5.78, 20.58], [0.36, -6.33, 20.63], [3.43, -6.91, 20.68], [6.54, -7.54, 20.73], [9.64, 0.0, 20.66], [12.68, -0.56, 20.57], [1.4, -1.14, 20.51], [4.49, -1.73, 20.64], [7.57, -2.28, 20.61], [10.65, -2.88, 20.56], [3.05, -5.77, 1.98], [4.48, -3.71, 1.99], [3.08, -1.7, 1.93], [4.47, -7.75, 2.1], [5.85, -5.71, 1.98], [7.27, -3.65, 1.99], [5.89, -1.64, 2.03], [7.28, -7.69, 2.11], [8.67, -5.65, 1.94], [10.14, -3.63, 1.99], [8.72, -1.59, 2.02], [10.14, -7.68, 1.94], [11.54, -5.67, 1.88], [13.03, -3.67, 1.96], [11.62, -1.63, 1.93], [13.04, -7.72, 1.84], [0.14, -5.73, 1.92], [1.62, -3.72, 1.98], [0.21, -1.68, 1.86], [1.63, -7.77, 1.91], [3.02, -3.68, 3.99], [4.43, -1.65, 4.05], [3.0, -7.7, 4.02], [4.45, -5.69, 4.05], [5.87, -3.66, 4.01], [7.3, -1.64, 4.06], [5.87, -7.72, 4.11], [7.31, -5.68, 4.04], [8.72, -3.64, 4.0], [10.18, -1.63, 3.99], [8.75, -7.73, 4.02], [10.16, -5.69, 3.99], [11.6, -3.65, 3.98], [13.07, -1.63, 3.94], [11.61, -7.73, 3.9], [13.01, -5.7, 3.94], [0.16, -3.68, 3.97], [1.59, -1.64, 3.97], [0.15, -7.7, 3.89], [1.58, -5.7, 3.98], [2.98, -1.62, 6.06], [4.42, -7.71, 6.07], [2.99, -5.68, 6.04], [4.44, -3.66, 6.06], [5.87, -1.62, 6.08], [7.34, -7.71, 6.07], [5.89, -5.71, 6.09], [7.3, -3.68, 6.06], [8.75, -1.64, 6.04], [10.21, -7.71, 5.97], [8.76, -5.7, 6.08], [10.16, -3.68, 5.99], [11.63, -1.66, 5.99], [13.04, -7.71, 5.93], [11.6, -5.67, 6.04], [13.04, -3.66, 5.96], [0.15, -1.65, 6.02], [1.54, -7.71, 6.0], [0.12, -5.67, 5.98], [1.58, -3.65, 6.01], [2.96, -7.66, 8.07], [4.42, -5.66, 8.07], [2.96, -3.65, 8.08], [4.42, -1.62, 8.07], [5.9, -7.72, 8.06], [7.36, -5.7, 8.14], [5.87, -3.68, 8.12], [7.33, -1.66, 8.08], [8.84, -7.76, 8.03], [10.22, -5.72, 8.13], [8.78, -3.68, 8.06], [10.23, -1.67, 8.01], [11.64, -7.79, 7.94], [12.97, -5.68, 8.05], [11.62, -3.63, 7.94], [13.08, -1.63, 8.06], [0.09, -7.64, 7.98], [1.51, -5.65, 8.02], [0.1, -3.67, 8.0], [1.54, -1.59, 8.1], [2.83, -5.63, 10.05], [4.4, -3.64, 10.04], [2.99, -1.37, 10.19], [4.44, -7.62, 10.0], [5.79, -5.73, 10.12], [7.34, -3.65, 10.05], [5.92, -1.52, 10.13], [7.4, -7.72, 10.03], [8.85, -5.8, 10.25], [10.23, -3.71, 10.01], [8.88, -1.67, 10.02], [10.26, -7.77, 10.02], [11.58, -5.78, 10.83], [12.98, -3.68, 10.0], [11.69, -1.73, 10.07], [13.0, -7.69, 10.0], [0.0, -5.6, 10.05], [1.5, -3.58, 10.01], [0.14, -1.52, 10.31], [1.48, -7.62, 10.01], [3.03, -0.62, 12.44], [6.26, -1.18, 12.4], [9.21, -1.76, 12.32], [12.26, -2.31, 12.34], [1.01, -2.87, 12.41], [4.11, -3.6, 12.58], [7.18, -4.08, 12.47], [10.22, -4.67, 12.47], [13.38, -5.24, 12.36], [2.11, -5.82, 12.3], [5.19, -6.38, 12.36], [8.25, -6.93, 12.41], [11.3, -7.56, 12.47], [0.04, -0.11, 12.4], [4.47, -1.76, 13.1], [7.54, -2.34, 13.09], [10.58, -2.91, 13.03], [13.64, -3.49, 13.02], [2.38, -4.08, 13.06], [5.5, -4.67, 13.14], [8.54, -5.22, 13.12], [11.64, -5.8, 13.05], [0.41, -6.42, 13.0], [3.47, -6.98, 13.02], [6.53, -7.54, 13.05], [9.59, -0.02, 13.04], [12.65, -0.61, 13.07], [1.4, -1.19, 13.14], [1.41, -1.18, 15.0], [4.48, -1.76, 14.99], [7.54, -2.33, 14.97], [10.6, -2.9, 14.93], [13.66, -3.49, 14.92], [2.41, -4.08, 14.97], [5.5, -4.66, 15.01], [8.56, -5.22, 15.0], [11.63, -5.8, 14.95], [0.39, -6.39, 14.91], [3.46, -6.97, 14.94], [6.53, -7.54, 14.96], [9.59, -0.02, 14.94], [12.65, -0.6, 14.95], [2.78, -2.33, 15.59], [5.84, -2.9, 15.6], [8.9, -3.48, 15.58], [11.97, -4.05, 15.55], [0.71, -4.65, 15.55], [3.79, -5.23, 15.6], [6.86, -5.81, 15.62], [9.93, -6.38, 15.57], [13.0, -6.95, 15.55], [1.76, -7.53, 15.57], [4.82, -0.01, 15.58], [7.89, -0.58, 15.58], [10.95, -1.17, 15.56], [-0.3, -1.75, 15.57], [-0.29, -1.74, 17.46], [2.78, -2.33, 17.48], [5.85, -2.9, 17.49], [8.91, -3.47, 17.47], [11.98, -4.04, 17.44], [0.72, -4.63, 17.45], [3.79, -5.22, 17.5], [6.87, -5.8, 17.52], [9.93, -6.37, 17.47], [13.0, -6.94, 17.44], [1.75, -7.52, 17.47], [4.82, 0.0, 17.48], [7.9, -0.58, 17.47], [10.96, -1.16, 17.46], [1.08, -2.9, 18.07], [4.15, -3.47, 18.11], [7.21, -4.04, 18.1], [10.29, -4.62, 18.05], [13.34, -5.2, 18.05], [2.08, -5.78, 18.1], [5.16, -6.37, 18.16], [8.23, -6.95, 18.13], [11.3, -7.52, 18.08], [0.04, 0.02, 18.07], [3.13, -0.57, 18.1], [6.19, -1.15, 18.09], [9.26, -1.72, 18.08], [12.33, -2.31, 18.06], [4.46, -1.92, 11.45]], "top_of_the_easiest_route_A": [[3.3, -7.8, 0.06], [3.6, -5.19, 22.38], [3.07, -3.89, 0.06], [4.56, -1.76, 0.01], [5.9, -7.74, 0.18], [6.37, -5.08, 22.5], [5.03, -3.13, 22.41], [7.32, -1.6, 0.0], [8.5, -7.68, 0.1], [9.15, -5.04, 22.47], [8.68, -3.48, 0.05], [9.3, -0.97, 22.52], [10.6, -7.08, 22.41], [12.08, -5.1, 22.45], [11.54, -3.57, 0.05], [12.23, -1.12, 22.46], [-0.55, -7.27, 22.4], [0.71, -5.25, 22.44], [0.19, -3.8, 0.05], [0.87, -1.23, 22.45], [12.34, -2.33, 19.96], [1.07, -2.9, 19.98], [4.13, -3.46, 20.0], [7.25, -4.01, 20.0], [10.3, -4.6, 19.94], [13.34, -5.19, 19.94], [2.07, -5.78, 19.99], [5.16, -6.37, 20.08], [8.26, -6.94, 20.05], [11.32, -7.52, 19.98], [0.05, 0.02, 19.97], [3.09, -0.55, 20.0], [6.19, -1.16, 19.96], [9.28, -1.75, 19.97], [-0.62, -3.47, 20.56], [2.45, -4.05, 20.63], [5.53, -4.59, 20.65], [8.61, -5.18, 20.53], [11.64, -5.78, 20.58], [0.36, -6.33, 20.63], [3.43, -6.91, 20.68], [6.54, -7.54, 20.73], [9.64, 0.0, 20.66], [12.68, -0.56, 20.57], [1.4, -1.14, 20.51], [4.49, -1.73, 20.64], [7.57, -2.28, 20.61], [10.65, -2.88, 20.56], [3.05, -5.78, 1.97], [4.48, -3.72, 1.99], [3.08, -1.71, 1.93], [4.47, -7.76, 2.1], [5.84, -5.72, 1.97], [7.26, -3.67, 1.99], [5.89, -1.66, 2.03], [7.26, -7.71, 2.11], [8.65, -5.66, 1.94], [10.12, -3.65, 1.98], [8.7, -1.6, 2.03], [10.12, -7.69, 1.94], [11.53, -5.68, 1.88], [13.03, -3.69, 1.95], [11.61, -1.64, 1.93], [13.04, -7.73, 1.83], [0.14, -5.74, 1.92], [1.62, -3.73, 1.98], [0.22, -1.69, 1.86], [1.63, -7.78, 1.9], [3.02, -3.72, 4.0], [4.43, -1.69, 4.07], [3.01, -7.74, 4.03], [4.45, -5.72, 4.06], [5.86, -3.69, 4.02], [7.27, -1.68, 4.08], [5.86, -7.75, 4.14], [7.28, -5.71, 4.06], [8.7, -3.68, 3.99], [10.17, -1.66, 3.98], [8.71, -7.76, 4.03], [10.14, -5.72, 3.97], [11.59, -3.68, 3.96], [13.07, -1.67, 3.92], [11.6, -7.77, 3.87], [13.0, -5.73, 3.91], [0.16, -3.72, 3.96], [1.6, -1.68, 3.97], [0.15, -7.73, 3.86], [1.58, -5.74, 3.96], [2.98, -1.68, 6.09], [4.4, -7.76, 6.12], [2.99, -5.74, 6.04], [4.42, -3.7, 6.09], [5.84, -1.66, 6.14], [7.31, -7.77, 6.11], [5.86, -5.76, 6.14], [7.29, -3.73, 6.07], [8.75, -1.7, 6.02], [10.2, -7.76, 5.94], [8.74, -5.76, 6.08], [10.14, -3.73, 5.97], [11.62, -1.71, 5.96], [13.02, -7.76, 5.88], [11.59, -5.71, 5.99], [13.03, -3.71, 5.93], [0.14, -1.7, 6.0], [1.53, -7.76, 5.97], [0.09, -5.72, 5.93], [1.57, -3.69, 6.0], [2.88, -7.68, 8.05], [4.36, -5.73, 8.14], [2.9, -3.7, 8.1], [4.38, -1.67, 8.17], [5.85, -7.82, 8.17], [7.35, -5.81, 8.14], [5.86, -3.76, 8.14], [7.38, -1.76, 8.06], [8.9, -7.84, 7.98], [10.23, -5.79, 8.09], [8.8, -3.78, 8.06], [10.24, -1.74, 7.98], [11.64, -7.85, 7.9], [12.95, -5.73, 8.01], [11.63, -3.69, 7.91], [13.06, -1.68, 8.04], [0.02, -7.7, 7.92], [1.43, -5.7, 7.93], [0.07, -3.7, 7.97], [1.5, -1.63, 8.08], [2.51, -5.55, 9.99], [4.37, -3.76, 10.07], [2.92, -1.42, 10.15], [3.75, -7.33, 10.41], [5.8, -6.2, 10.14], [7.36, -3.87, 10.06], [6.05, -1.81, 10.07], [7.68, -7.87, 10.01], [8.91, -5.87, 10.23], [10.26, -3.8, 9.99], [8.95, -1.79, 10.01], [10.31, -7.84, 10.0], [11.59, -5.8, 10.86], [12.95, -3.72, 9.99], [11.68, -1.78, 10.06], [12.94, -7.72, 9.98], [-0.08, -5.62, 10.04], [1.41, -3.51, 10.02], [0.02, -1.57, 10.36], [1.28, -7.69, 9.95], [3.1, -0.68, 12.46], [6.15, -1.19, 12.41], [9.21, -1.75, 12.32], [12.28, -2.31, 12.33], [1.03, -2.86, 12.44], [4.14, -3.48, 12.48], [7.2, -4.04, 12.49], [10.24, -4.66, 12.49], [13.39, -5.24, 12.37], [2.12, -5.78, 12.31], [5.25, -6.35, 12.44], [8.26, -6.93, 12.44], [11.3, -7.55, 12.49], [0.05, -0.1, 12.42], [4.49, -1.75, 13.12], [7.54, -2.3, 13.09], [10.59, -2.9, 13.02], [13.65, -3.48, 13.03], [2.41, -4.05, 13.06], [5.51, -4.63, 13.13], [8.56, -5.21, 13.13], [11.66, -5.79, 13.06], [0.42, -6.41, 12.99], [3.49, -6.96, 12.99], [6.56, -7.54, 13.08], [9.6, -0.02, 13.05], [12.66, -0.6, 13.07], [1.42, -1.17, 13.14], [1.42, -1.17, 15.0], [4.49, -1.74, 14.99], [7.55, -2.31, 14.96], [10.6, -2.9, 14.93], [13.67, -3.48, 14.93], [2.43, -4.06, 14.95], [5.5, -4.64, 15.0], [8.56, -5.22, 15.0], [11.64, -5.79, 14.96], [0.4, -6.38, 14.92], [3.47, -6.95, 14.93], [6.54, -7.53, 14.97], [9.6, -0.02, 14.95], [12.66, -0.6, 14.96], [2.79, -2.32, 15.6], [5.85, -2.89, 15.61], [8.91, -3.46, 15.58], [11.98, -4.05, 15.55], [0.72, -4.64, 15.55], [3.8, -5.22, 15.59], [6.87, -5.8, 15.62], [9.94, -6.37, 15.58], [13.01, -6.95, 15.55], [1.77, -7.52, 15.57], [4.83, 0.01, 15.59], [7.9, -0.58, 15.6], [10.96, -1.16, 15.57], [-0.29, -1.75, 15.58], [-0.29, -1.74, 17.47], [2.78, -2.32, 17.49], [5.85, -2.9, 17.48], [8.92, -3.46, 17.47], [11.98, -4.04, 17.44], [0.73, -4.63, 17.45], [3.8, -5.21, 17.5], [6.87, -5.79, 17.52], [9.94, -6.37, 17.48], [13.0, -6.94, 17.45], [1.76, -7.52, 17.47], [4.82, 0.01, 17.48], [7.9, -0.57, 17.48], [10.96, -1.16, 17.46], [1.08, -2.9, 18.08], [4.15, -3.47, 18.11], [7.22, -4.04, 18.1], [10.29, -4.62, 18.05], [13.34, -5.2, 18.05], [2.09, -5.78, 18.1], [5.17, -6.36, 18.16], [8.24, -6.95, 18.13], [11.3, -7.52, 18.08], [0.05, 0.02, 18.07], [3.13, -0.57, 18.1], [6.19, -1.14, 18.09], [9.26, -1.72, 18.09], [12.33, -2.31, 18.07], [5.62, -0.04, 10.26]]}, "run_times": ["search for forms and paths on the learned potential PET-MAD (233 atoms): 10,314 s on 16 vCPUs (AMD EPYC).", "r²SCAN relaxations of forms, paths and saddles in the DFT code, 26 runs (233 atoms): 12 to 244 s each on one H100.", "force constants on the learned potential PET-MAD, from which DFT's optimiser starts, 20 runs (233 atoms): 59 to 534 s each on 8 vCPUs (AMD EPYC, Intel Xeon).", "search for forms and paths on the learned potential PET-MAD, 30 runs (129 to 233 atoms): 3 to 4,485 s each on 8 vCPUs (AMD EPYC, Intel Xeon).", "r²SCAN single point, with a search for lower electronic states, in the DFT code, 22 runs (129 to 233 atoms): 34 to 61 s each on one H100.", "PBEsol stresses of the perfect crystal, for its lattice, in the DFT code (2 atoms): 5 s on 16 vCPUs (AMD EPYC).", "PBEsol single point, with a search for lower electronic states, in the DFT code, 6 runs (129 to 233 atoms): 19 to 25 s each on one H100.", "RPBE stresses of the perfect crystal, for its lattice, in the DFT code (2 atoms): 7 s on 16 vCPUs (AMD EPYC).", "RPBE single point, with a search for lower electronic states, in the DFT code, 6 runs (129 to 233 atoms): 20 to 36 s each on one H100.", "r²SCAN single point, with a search for lower electronic states, in the DFT code, 2 runs (128 to 232 atoms): 32 to 51 s each on one H200.", "PBEsol single point, with a search for lower electronic states, in the DFT code, 2 runs (128 to 232 atoms): 17 to 26 s each on one H200.", "RPBE single point, with a search for lower electronic states, in the DFT code, 2 runs (128 to 232 atoms): 20 to 22 s each on one H200.", "r²SCAN relaxations of forms, paths and saddles in the DFT code, 15 runs (129 atoms): 146 to 1,922 s each on 8 vCPUs (AMD EPYC, Intel Xeon)."]}